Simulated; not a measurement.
{"formula": "CdSe", "space_group": "F-43m", "property": "relaxed structure and ground state", "method": {"name": "MS2", "program": "VASP 6.6.1", "in_general": "The crystal is relaxed with density functional theory in VASP, a plane-wave PAW code, using MS2, a meta-GGA functional, with spin. DFT starts from a learned potential's guess (PET-MAD or PET-OMat) where that lies near the starting structure, and from the starting structure too where the guess goes far. A few collinear magnetic orders are tried wherever a moment survives, and the relaxation keeps the starting symmetry unless such an order lowers it. All this is at 0 K, for perfectly ordered crystals, without zero-point energy, spin–orbit coupling, a Hubbard U or long-range dispersion forces. VASP gives the energies, forces and stresses, and our own optimiser moves the atoms and the cell, with the stress corrected for the finite cutoff. In our tests, runs on one structure settled in states up to 0.17 eV per atom apart, and volumes were up to 8% too small."}, "values": {"volume_Å3_per_atom": 28.51, "density_g_per_cm3": 5.57, "formation_energy_eV_per_atom": -0.585, "band_gap_eV": 0.89, "least_direct_gap_eV": 0.89, "magnetic_order": "none"}, "structure": {"cell": {"a": 6.11}, "sites": [["Cd", "4a", 0, 0, 0], ["Se", "4c", 0.25, 0.25, 0.25]], "relaxed_in": "MS2", "starting_structure": "a calculated one from the Materials Project", "before_relaxation": {"space_group": "F-43m", "cell": {"a": 6.141}, "sites": [["Cd", "4a", 0, 0, 0], ["Se", "4c", 0.25, 0.25, 0.25]]}}, "notes_on_the_results": {"notes": ["Relaxed CdSe: space group F-43m, 2 atoms in the primitive cell, 28.51 Å³ per atom, 5.57 g/cm³", "Neighbours: Cd has 4 Se at 2.65 Å [CdSe₄ tetrahedron]. Se has 4 Cd at 2.65 Å.", "Formation energy: −0.585 eV per atom, from hcp Cd (space group P6_3/mmc) and trigonal Se (space group P3_121).", "Magnetism: no moments survive from a start with parallel spins.", "Band gap (MS2): 0.89 eV, direct, at Γ."]}, "run_times": {"this_calculation": ["VASP, MS2 single point, 3 runs (2 atoms): from 28 s (5×5×5 k-mesh, spin-polarised, light settings) to 30 s (7×7×7 k-mesh) on 4 vCPUs, summing to 87 s.", "The learned potential PET-OMat, finite-difference Hessian to precondition DFT's relaxation (2 atoms): 9 s on 4 vCPUs (Intel Xeon).", "VASP, MS2 relaxation (2 atoms, 6×6×6 k-mesh, 3 steps): 58 s on 4 vCPUs (AMD EPYC).", "VASP, MS2 single point with band energies (2 atoms, 7×7×7 k-mesh, bands at 85 k-points): 85 s on 4 vCPUs (Intel Xeon).", "Together these used 16 vCPU-minutes."]}}